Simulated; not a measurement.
{"formula": "MgSnO3", "space_group": "R3c", "property": "band gap under pressure", "method": {"name": "r²SCAN, from cells of slightly less and more volume with the shape and atoms relaxed, at 0 K", "program": "dft", "known_error": "In our tests of r²SCAN on nine mostly stiff crystals without moments, the gap's dE/d ln V was on average 1.0 eV from the measured one and its dE/dP 7 meV per GPa, though a soft crystal's error per GPa can be many times that."}, "notes": ["The slopes leave out spin–orbit coupling, which can change them.", "The remaining notes are on the crystal's structure and ground state.", "The gap in r²SCAN is typically 20 to 30% too narrow, by our tests."], "values": {"gap_slope_with_pressure_meV_per_GPa": 45.6, "gap_slope_with_log_volume_eV": -7.99, "least_direct_gap_slope_with_log_volume_eV": -8.02, "hydrostatic_bulk_modulus_GPa": 175}, "structure": {"cell": {"a": 5.239, "c": 14.04}, "sites": [["Mg", "6a", 0, 0, 0], ["Sn", "6a", 0, 0, 0.209], ["O", "18b", 0.0355, 0.3634, 0.2741]], "relaxed_in": "r²SCAN", "starting_structure": "a calculated one from the Alexandria database"}, "ground_state": {"method": "r²SCAN", "program": "dft", "energy_above_hull_meV_per_atom": 6, "band_gap_eV": 3.18, "band_gap_with_spin_orbit_eV": 3.19, "magnetic_order": "none"}, "notes_on_the_results": {"notes": ["With 2% less and more volume (steps of 0.02 in ln V), and the shape and atoms relaxed, the pressure changes by +3.64 and −3.37 GPa, which is a bulk modulus of 175 GPa. Each 1% of volume changes a by 0.31% and c by 0.37%.", "The r²SCAN gap changes by +159 meV when squeezed and by −160 meV when stretched, so dE/d ln V is −7.99 eV and dE/dP is 45.6 meV per GPa.", "The least direct gap changes by +160 meV when squeezed and by −161 meV when stretched, so its dE/d ln V is −8.02 eV and its dE/dP is 45.7 meV per GPa."]}, "run_times": {"this_property": ["r²SCAN relaxation in a fixed cell, 5 runs (10 atoms, 7×7×7 k-mesh): from 6 s (3 steps) to 16 s (7 steps) on 16 vCPUs (AMD EPYC), summing to 46 s.", "r²SCAN single point with band energies, 3 runs (10 atoms, 108 k-points, bands at 41 k-points): 6 s each on 4 vCPUs (AMD EPYC), summing to 18 s.", "Together these used 13 vCPU-minutes."]}}